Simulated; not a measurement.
{"formula": "NbNi4", "space_group": "Imma", "property": "optical response and colour of a metal", "method": {"name": "r²SCAN", "program": "dft", "known_error": "In our tests on 21 metals, its reflectance near 633 nm missed the measured one by 4 percentage points in the median, but by 19 to 28 in copper, TiN and AuAl₂, and in an earlier test by 38 in VN."}, "notes": ["The spectrum is that of independent particles, without local fields or spin–orbit coupling. The free electrons' damping isn't calculated, but taken as 0.1 eV. The transitions between bands are smeared by 0.1 eV, and their lifetimes, which would smooth peaks and dips, are left out.", "A reflectance is a flat surface's at normal incidence, and the colour is that of its mirror reflection in daylight. They and ε are means over polarisations. The film is free-standing and has that mean ε, and the sunlight is AM1.5G. The sphere is far smaller than the wavelength, and a value for a range is a mean over photon energy.", "The lowest plasmon is taken as the first energy at which ε₁ rises through zero with an ε₂ under 2, or under 5 if that zero is sharp. The strongest peak of energy loss can lie far higher. Over 8 eV ε₁ often grazes zero, so the plasmon can be many eV wide, and another zero could have counted. Its energy hasn't been tested against measurement."], "structure": {"cell": {"a": 3.792, "b": 5.061, "c": 12.279}, "sites": [["Nb", "4e", 0, 0.25, 0.3877], ["Ni", "4a", 0, 0, 0], ["Ni", "4e", 0, 0.25, 0.603], ["Ni", "8h", 0, 0.0171, 0.8055]], "relaxed_in": "r²SCAN", "starting_structure": "a calculated one from the Alexandria database"}, "values": {"unscreened_plasma_energy_of_free_electrons_eV": 2.35, "least_unscreened_plasma_energy_over_polarisations_eV": 1.54, "polarisation_of_plasmon_and_onset": "along a", "lowest_plasmon_eV": 15.1, "interband_onset_eV": null, "reflectance_percent": {"450 nm": 65, "550 nm": 67, "633 nm": 65, "650 nm": 65}, "permittivity_at_633_nm": {"ε1": 3.3, "ε2": 47}, "interband_ε2": {"0.5 eV": 56, "0.75 eV": 57, "1 eV": 54, "1.25 eV": 52, "1.5 eV": 47, "2 eV": 46, "3 eV": 22, "5 eV": 7.9}, "colour_CIELAB": {"L*": 85, "a*": -2, "b*": 2, "C*": 2}, "sunlight_absorbed_by_an_opaque_piece_percent": 35, "daylight_through_a_10_nm_film_percent": 9, "width_of_hyperbolic_range_eV": 0.0, "absorption_of_a_small_sphere_in_water_um2_per_um3": {"400 to 700 nm": 8.4, "700 to 1350 nm": 2.5}, "mean_interband_ε2_from_800_to_2500_nm": 53}, "ground_state": {"method": "r²SCAN", "program": "dft", "energy_above_hull_meV_per_atom": 58, "magnetic_order": "none"}, "notes_on_the_results": {"notes": ["The free electrons' plasma energy is 2.35 eV (2.8 along a, 2.6 along b and 1.5 along c). The plasmon is given for light polarised along a, where the crystal conducts best. That polarisation's ε₁ first rises through zero at 0.28 eV, but with an ε₂ of 75 that is too damped to count as a plasmon. The lowest zero that is sharp, or has little loss, is the plasmon at 15.10 eV.", "Up to 8 eV, the mean ε₂ of the transitions between bands has local peaks of 55 at 0.6 eV and 4.3 at 7.4 eV. For light polarised along a, the ε₂ of the transitions between bands is already over 1 at 0.3 eV, the lowest energy that is looked at, so no onset is given. A clear window, in which it stays under 1 just above the plasmon, is looked for only where the plasmon lies under 5 eV.", "At 633 nm, by axis, ε is 3.5 + 52i along a, 7.2 + 49i along b and −0.85 + 39i along c. Depending on the polarisation, it reflects 67% along a, 65% along b and 64% along c, a contrast of 3 points.", "The absorption of a small sphere of it in water has no strong, clear peak between 0.5 and 5 eV, but rises to 64 μm² per μm³ by 5 eV. The sphere's plasmon needs ε₁ near −3.5 and a small ε₂.", "From 1.75 eV to 2.20 eV, ε₁ is negative for one polarisation and positive for another. But to count as hyperbolic it has to be larger in size than ε₂ in both, and no such range is 0.05 eV wide. Within that stretch it comes nearest at 2.06 eV, where ε is −3.5 + 51i along a, 3.7 + 47i along b and −3.0 + 38i along c."]}, "run_times": {"this_property": ["r²SCAN single point with independent-particle optics (10 atoms, 540 k-points, 270-point k-mesh for the optics, 175 bands, k·p interpolation between the k-points): 2.9 min on 4 vCPUs (AMD EPYC)."]}}